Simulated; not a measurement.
{"formula": "Mn2P3O10", "space_group": "P2_1/m", "property": "phonon spectrum", "method": {"name": "harmonic phonons by finite displacements in r²SCAN+U", "program": "Our DFT code for the forces and phonopy 4.13 for the interpolation, with our own scripts for the force constants and sums", "known_error": "In our tests of r²SCAN, 11 of 136 crystals with a measured structure had an imaginary mode, and in 7 crystals whose lowest mode was at 20i to 73i cm⁻¹, VASP's lay within 9 cm⁻¹ of it."}, "notes": ["The force constants are from frozen waves at 8 distinct wavevectors, on a superlattice that is at least 9 Å across.", "The zone's boundary is listed only where a wave doubles the cell.", "r²SCAN can invent an imaginary mode in a magnetic metal: in our test it gave a stable ferromagnet (hcp Co) a large one, in two programs.", "The k-points can move a metal's low modes far: in our tests a denser mesh raised one by half in one metal, and made a large imaginary one real in another.", "The dispersion's lines are in the reciprocal axes of the conventional cell, and run from Γ up to the wave that doubles the primitive cell. A point with * is interpolated, which is least sure for the lowest branches, and can make a real mode imaginary. On a superlattice under 10 Å across, a low mode with * can be off by half or more, as one was in our test of HfVGe. Without the LO–TO splitting, its longitudinal modes may be too low at ζ = 0, and any interpolated point is less sure.", "A negative frequency is an imaginary one.", "Wavevectors q are in the reciprocal axes of the conventional cell.", "The remaining notes are on the crystal's structure and ground state.", "In our tests on oxides, the gap in r²SCAN with a U missed measured ones by 0.5 eV on average, and was about as often too wide as too narrow.", "r²SCAN+U can choose the wrong magnetic order, or give one to a crystal that really has none."], "caution": "Some of these results are doubtful; see the notes after them.", "structure": {"cell": {"a": 4.711, "b": 8.505, "c": 9.026, "beta": 100.19}, "sites": [["Mn", "4f", 0.053, 0.0606, 0.3254], ["P", "2e", 0.3366, 0.25, 0.822], ["P", "2e", 0.4897, 0.25, 0.1509], ["P", "2e", 0.5984, 0.25, 0.546], ["O", "2e", 0.2904, 0.25, 0.4553], ["O", "2e", 0.5415, 0.25, 0.9796], ["O", "2e", 0.5802, 0.25, 0.7198], ["O", "2e", 0.8112, 0.25, 0.2381], ["O", "4f", 0.1671, 0.1014, 0.7999], ["O", "4f", 0.2379, 0.6005, 0.4805], ["O", "4f", 0.343, 0.1, 0.1806]], "relaxed_in": "r²SCAN+U (U = 1.7 eV on Mn)", "starting_structure": "a calculated one from the Materials Project"}, "values": {"has_imaginary_modes": true, "most_imaginary_frequency_cm-1": -151, "most_imaginary_at": "Γ", "highest_frequency_cm-1": 1202, "optical_frequencies_at_gamma_cm-1": [-151, -20, 77, 84, 88, 100, 105, 125, 127, 131, 140, 141, 146, 151, 153, 161, 179, 192, 195, 205, 211, 211, 213, 240, 243, 261, 264, 271, 272, 294, 298, 306, 314, 314, 336, 338, 340, 358, 365, 366, 378, 386, 415, 423, 432, 448, 454, 469, 471, 477, 482, 513, 520, 526, 539, 550, 554, 559, 566, 578, 581, 584, 609, 726, 729, 736, 740, 842, 854, 936, 960, 978, 989, 1005, 1016, 1019, 1022, 1065, 1066, 1086, 1086, 1158, 1161, 1163, 1168, 1186, 1196], "frequencies_at_zone_boundary_cm-1": {"q = (0, 0, 1/2)": [-126, -108, 33, 53, 53, 57, 101, 110, 113, 121, 122, 131, 131, 151, 153, 154, 160, 164, 168, 169, 179, 195, 198, 205, 209, 213, 244, 247, 250, 258, 266, 277, 294, 296, 297, 302, 309, 314, 328, 343, 355, 362, 381, 390, 396, 417, 425, 435, 438, 467, 475, 475, 500, 502, 516, 518, 528, 531, 543, 550, 551, 561, 567, 574, 586, 606, 718, 718, 747, 752, 841, 860, 945, 946, 980, 989, 1005, 1019, 1022, 1031, 1057, 1066, 1084, 1085, 1157, 1162, 1165, 1166, 1184, 1198], "q = (1/2, 0, 1/2)": [-101, -60, 78, 84, 96, 111, 111, 118, 124, 131, 132, 136, 142, 145, 157, 158, 172, 172, 172, 178, 184, 190, 194, 195, 223, 230, 230, 238, 261, 262, 269, 273, 275, 291, 292, 300, 308, 310, 327, 330, 345, 350, 378, 385, 399, 420, 422, 425, 433, 452, 453, 461, 498, 502, 510, 521, 521, 546, 551, 558, 562, 566, 570, 574, 590, 610, 732, 736, 750, 750, 844, 846, 921, 953, 994, 1001, 1003, 1013, 1021, 1028, 1065, 1067, 1084, 1084, 1156, 1159, 1164, 1168, 1182, 1186], "q = (1/2, 0, 0)": [-91, 36, 73, 81, 84, 86, 97, 106, 118, 126, 137, 137, 140, 142, 144, 148, 151, 166, 177, 182, 188, 192, 197, 199, 210, 224, 231, 250, 271, 272, 273, 283, 283, 288, 299, 300, 302, 323, 339, 340, 341, 346, 363, 378, 407, 411, 417, 428, 444, 449, 451, 460, 475, 477, 520, 522, 525, 534, 559, 566, 567, 569, 579, 580, 593, 608, 730, 732, 748, 750, 846, 847, 924, 934, 995, 1003, 1006, 1017, 1020, 1021, 1067, 1067, 1084, 1087, 1156, 1159, 1163, 1169, 1179, 1189], "q = (0, 1/2, 1/2)": [36, 36, 76, 76, 80, 80, 109, 109, 113, 113, 124, 124, 140, 140, 155, 155, 159, 159, 173, 173, 190, 190, 202, 202, 212, 212, 247, 247, 258, 258, 268, 268, 293, 293, 304, 304, 317, 317, 337, 337, 354, 354, 390, 390, 410, 410, 430, 430, 446, 446, 474, 474, 501, 501, 517, 517, 531, 531, 548, 548, 559, 559, 568, 568, 595, 595, 718, 718, 750, 750, 849, 849, 948, 948, 972, 972, 1026, 1026, 1032, 1032, 1057, 1057, 1084, 1084, 1152, 1152, 1185, 1185, 1197, 1197], "q = (0, 1/2, 0)": [49, 49, 62, 62, 84, 84, 105, 105, 119, 119, 125, 125, 129, 129, 138, 138, 156, 156, 172, 172, 188, 188, 205, 205, 233, 233, 248, 248, 263, 263, 276, 276, 283, 283, 298, 298, 319, 319, 337, 337, 364, 364, 382, 382, 417, 417, 429, 429, 436, 436, 474, 474, 477, 477, 513, 513, 537, 537, 556, 556, 560, 560, 578, 578, 595, 595, 728, 728, 738, 738, 848, 848, 944, 944, 979, 979, 1019, 1019, 1030, 1030, 1061, 1061, 1085, 1085, 1152, 1152, 1185, 1185, 1196, 1196], "q = (1/2, 1/2, 0)": [51, 51, 86, 86, 108, 108, 112, 112, 124, 124, 131, 131, 142, 142, 152, 152, 166, 166, 182, 182, 194, 194, 198, 198, 220, 220, 238, 238, 269, 269, 279, 279, 292, 292, 298, 298, 302, 302, 339, 339, 344, 344, 374, 374, 421, 421, 425, 425, 436, 436, 455, 455, 473, 473, 521, 521, 540, 540, 555, 555, 569, 569, 579, 579, 603, 603, 731, 731, 749, 749, 850, 850, 927, 927, 994, 994, 1011, 1011, 1033, 1033, 1065, 1065, 1084, 1084, 1151, 1151, 1179, 1179, 1190, 1190], "q = (1/2, 1/2, 1/2)": [73, 73, 82, 82, 103, 103, 120, 120, 129, 129, 136, 136, 143, 143, 154, 154, 176, 176, 177, 177, 189, 189, 206, 206, 218, 218, 236, 236, 255, 255, 272, 272, 283, 283, 294, 294, 318, 318, 332, 332, 343, 343, 380, 380, 412, 412, 423, 423, 448, 448, 454, 454, 498, 498, 514, 514, 534, 534, 554, 554, 566, 566, 574, 574, 601, 601, 734, 734, 750, 750, 848, 848, 930, 930, 994, 994, 1016, 1016, 1030, 1030, 1063, 1063, 1084, 1084, 1151, 1151, 1180, 1180, 1189, 1189]}, "dispersion_cm-1": {"(ζ, 0, 0)": {"ζ = 0": [-151, -20, 0, 0, 0, 77, 84, 88, 100, 105, 125, 127, 131, 139, 141, 146, 151, 153, 161, 179, 193, 195, 205, 211, 211, 213, 240, 243, 261, 264, 271, 272, 294, 298, 306, 314, 314, 336, 338, 340, 358, 365, 366, 378, 386, 415, 423, 432, 448, 454, 469, 471, 477, 482, 513, 520, 526, 539, 550, 554, 559, 566, 578, 581, 584, 609, 726, 729, 736, 740, 842, 854, 936, 960, 978, 989, 1005, 1016, 1019, 1022, 1065, 1066, 1086, 1086, 1158, 1161, 1163, 1168, 1186, 1196], "ζ = 1/4*": [-117, -27, 48, 72, 78, 80, 97, 105, 110, 115, 119, 132, 134, 138, 144, 149, 150, 158, 169, 178, 189, 194, 202, 209, 225, 228, 232, 240, 258, 260, 270, 278, 286, 295, 297, 305, 311, 319, 329, 346, 350, 355, 372, 385, 406, 412, 419, 431, 442, 451, 457, 468, 473, 479, 514, 520, 524, 540, 554, 563, 565, 568, 575, 584, 588, 609, 731, 733, 738, 744, 843, 855, 934, 940, 988, 1001, 1004, 1013, 1020, 1023, 1064, 1067, 1084, 1088, 1157, 1160, 1163, 1168, 1183, 1192], "ζ = 1/2": [-91, 36, 73, 81, 84, 86, 97, 106, 118, 126, 137, 137, 140, 142, 144, 148, 151, 166, 177, 182, 188, 192, 197, 199, 210, 224, 231, 250, 271, 272, 273, 283, 283, 288, 299, 300, 302, 323, 339, 340, 341, 346, 363, 378, 407, 411, 417, 428, 444, 449, 451, 460, 475, 477, 520, 522, 525, 534, 559, 566, 567, 569, 579, 580, 593, 608, 730, 732, 748, 750, 846, 847, 924, 934, 995, 1003, 1006, 1017, 1020, 1021, 1067, 1067, 1084, 1087, 1156, 1159, 1163, 1169, 1179, 1189]}, "(0, ζ, 0)": {"ζ = 0": [-151, -20, 0, 0, 0, 77, 84, 88, 100, 105, 125, 127, 131, 139, 141, 146, 151, 153, 161, 179, 193, 195, 205, 211, 211, 213, 240, 243, 261, 264, 271, 272, 294, 298, 306, 314, 314, 336, 338, 340, 358, 365, 366, 378, 386, 415, 423, 432, 448, 454, 469, 471, 477, 482, 513, 520, 526, 539, 550, 554, 559, 566, 578, 581, 584, 609, 726, 729, 736, 740, 842, 854, 936, 960, 978, 989, 1005, 1016, 1019, 1022, 1065, 1066, 1086, 1086, 1158, 1161, 1163, 1168, 1186, 1196], "ζ = 1/4*": [-86, 23, 33, 57, 69, 76, 93, 100, 102, 111, 115, 128, 130, 132, 139, 143, 154, 155, 169, 177, 192, 193, 202, 208, 218, 223, 249, 250, 254, 256, 276, 276, 289, 292, 302, 305, 316, 331, 337, 337, 359, 366, 379, 385, 388, 419, 424, 431, 443, 448, 471, 473, 476, 480, 512, 517, 531, 540, 553, 555, 558, 564, 578, 579, 587, 605, 727, 729, 737, 739, 844, 853, 937, 954, 978, 983, 1016, 1019, 1020, 1027, 1063, 1063, 1085, 1085, 1154, 1156, 1172, 1179, 1189, 1200], "ζ = 1/2": [49, 49, 62, 62, 84, 84, 105, 105, 119, 119, 125, 125, 129, 129, 138, 138, 156, 156, 172, 172, 188, 188, 205, 205, 233, 233, 248, 248, 263, 263, 276, 276, 283, 283, 298, 298, 319, 319, 337, 337, 364, 364, 382, 382, 417, 417, 429, 429, 436, 436, 474, 474, 477, 477, 513, 513, 537, 537, 556, 556, 560, 560, 578, 578, 595, 595, 728, 728, 738, 738, 848, 848, 944, 944, 979, 979, 1019, 1019, 1030, 1030, 1061, 1061, 1085, 1085, 1152, 1152, 1185, 1185, 1196, 1196]}, "(0, 0, ζ)": {"ζ = 0": [-151, -20, 0, 0, 0, 77, 84, 88, 100, 105, 125, 127, 131, 139, 141, 146, 151, 153, 161, 179, 193, 195, 205, 211, 211, 213, 240, 243, 261, 264, 271, 272, 294, 298, 306, 314, 314, 336, 338, 340, 358, 365, 366, 378, 386, 415, 423, 432, 448, 454, 469, 471, 477, 482, 513, 520, 526, 539, 550, 554, 559, 566, 578, 581, 584, 609, 726, 729, 736, 740, 842, 854, 936, 960, 978, 989, 1005, 1016, 1019, 1022, 1065, 1066, 1086, 1086, 1158, 1161, 1163, 1168, 1186, 1196], "ζ = 1/4*": [-143, -72, 21, 30, 65, 69, 79, 99, 102, 114, 124, 132, 133, 140, 152, 152, 154, 156, 161, 176, 181, 195, 206, 207, 208, 222, 242, 247, 248, 256, 273, 283, 291, 292, 296, 312, 314, 328, 330, 342, 354, 365, 374, 384, 392, 418, 426, 435, 439, 463, 472, 473, 485, 490, 514, 520, 526, 537, 545, 554, 557, 569, 571, 574, 585, 608, 720, 723, 743, 747, 842, 857, 940, 954, 979, 989, 1005, 1019, 1019, 1026, 1061, 1066, 1085, 1085, 1158, 1162, 1163, 1167, 1185, 1197], "ζ = 1/2": [-126, -108, 33, 53, 53, 57, 101, 110, 113, 121, 122, 131, 131, 151, 153, 154, 160, 164, 168, 169, 179, 195, 198, 205, 209, 213, 244, 247, 250, 258, 266, 277, 294, 296, 297, 302, 309, 314, 328, 343, 355, 362, 381, 390, 396, 417, 425, 435, 438, 467, 475, 475, 500, 502, 516, 518, 528, 531, 543, 550, 551, 561, 567, 574, 586, 606, 718, 718, 747, 752, 841, 860, 945, 946, 980, 989, 1005, 1019, 1022, 1031, 1057, 1066, 1084, 1085, 1157, 1162, 1165, 1166, 1184, 1198]}}, "density_of_states": {"bin_width_cm-1": 100, "percent_of_modes": [6, 18, 14, 10, 10, 12, 1, 4, 2, 4, 9, 7, 0], "percent_imaginary": 1.1}, "mean_frequency_cm-1": null, "zero_point_energy_meV_per_atom": null, "vibrational_entropy_J_per_K_mol_atoms": null, "isochoric_heat_capacity_J_per_K_mol_atoms": null}, "ground_state": {"method": "r²SCAN+U", "program": "our DFT code", "energy_above_hull_meV_per_atom": 30, "magnetic_order": "ferromagnetic", "kind_of_order_is_decided_in_this_method": false}, "notes_on_the_results": {"notes": ["With so small a gap the electrons are smeared by 0.15 eV, as a metal's are, which can put some of them across it.", "The band gap in r²SCAN+U is too small for Born charges, so the LO–TO splitting is left out near Γ, and the top of each band of modes may be too low. So may the highest frequency, and any gap between the bands may be too wide or not be real.", "There are imaginary modes at 4 of the 8 wavevectors that were calculated. The lowest calculated mode is 151i cm⁻¹ at Γ. It has 80% of its kinetic energy on O and 17% on P. O moves furthest. So the crystal, as calculated, would distort at 0 K, unless zero-point motion prevents it. Heat can make such a structure stable, which harmonic phonons can't show.", "The sums over the modes don't count as values, since they need every mode to be real. With every imaginary mode, which is 1.1% of all, taken as a real one of the same size, the sums over the zone give a mean frequency of 491 cm⁻¹, a zero-point energy of 91.3 meV per atom, and at 298 K an entropy of 16.8 and a heat capacity of 16.2 J/(K·mol of atoms). The lowest gap in the spectrum runs from 502 to 510 cm⁻¹.", "It's calculated as a metal, without LO–TO splitting, so if the real crystal has a gap, the top of each band of modes may be too low.", "The forces are those of its calculated ferromagnetic order at 0 K.", "The remaining notes are on the crystal's structure and ground state.", "The magnetic order is undecided, since the lowest states are too close to rank with confidence."]}, "run_times": {"this_property": ["Our DFT code, r²SCAN+U single point, 223 runs (spin-polarised): from 58 s (30 atoms, 128 k-points) to 7.1 min (60 atoms, 64 k-points) on 16 vCPUs, summing to 10 h.", "phonopy, phonon spectrum and thermal properties from given force constants (30 atoms): 4 s on 4 vCPUs (AMD EPYC).", "phonopy, phonon density of states from given force constants (30 atoms): 2 s on 4 vCPUs (AMD EPYC).", "phonopy, phonon dispersion from given force constants (30 atoms): 2 s on 4 vCPUs (AMD EPYC).", "Together these used 164 vCPU-hours."]}}